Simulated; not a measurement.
{"series": "Ions by the loss of Me from PMe2X, in the gas", "what_changes": "the ligand X", "about": "These values are gathered from the members' own records, and the series may have further members that aren't given here. A pair of members is compared in the methods that have both. The methods disagree on it if two put it in opposite orders, each by more than any stated margin, and it's otherwise too close to tell if one is within that margin. Signs are counted likewise. A percentage is null where the mean size is within the margin. Agreement between methods doesn't show that they're right.", "quantities": [{"quantity": "the threshold at 0 K of dissociative attachment, with the electron on what is lost, in eV", "methods_and_checks": ["A threshold is the least energy that an electron has to bring for the parts at rest, with no barrier or resonance calculated, and a negative one means that the step gives out energy. Single points in PySCF, in a triple-zeta basis with diffuse functions (quadruple zeta for CCSD(T)), on ωB97X-D3(BJ) structures, with a shared spin–orbit shift and, unless the value is vertical, zero-point energy. A member may never have been made. Each ion has the lowest form that any start reached. Other isomers weren't searched for, and may lie lower. Thresholds of attachment aren't checked against measurements."], "members": [{"member": "e⁻ + PHMe2 → PHMe + CH3⁻ (X = H)", "ωB97M-V": 3.06, "PBE0-D3(BJ)": 3.07, "r²SCAN-D4": 2.92, "B2GP-PLYP-D3(BJ)": 3.02, "CCSD(T)": 2.99}, {"member": "e⁻ + PMe3 → PMe2 + CH3⁻ (X = Me)", "ωB97M-V": 3.1, "PBE0-D3(BJ)": 3.09, "r²SCAN-D4": 2.95, "B2GP-PLYP-D3(BJ)": 3.06, "CCSD(T)": 3.05}, {"member": "e⁻ + PMe2(iPr) → PMe(iPr) + CH3⁻ (X = iPr, isopropyl)", "ωB97M-V": 3.14, "PBE0-D3(BJ)": 3.12, "r²SCAN-D4": 2.98, "B2GP-PLYP-D3(BJ)": 3.1, "CCSD(T)": 3.08}, {"member": "e⁻ + PMe2(tBu) → PMe(tBu) + CH3⁻ (X = tBu, tert-butyl)", "ωB97M-V": 3.11, "PBE0-D3(BJ)": 3.1, "r²SCAN-D4": 2.95, "B2GP-PLYP-D3(BJ)": 3.07, "CCSD(T)": 3.06}, {"member": "e⁻ + PMe2Ph → PMePh + CH3⁻ (X = Ph)", "ωB97M-V": 2.94, "PBE0-D3(BJ)": 2.93, "r²SCAN-D4": 2.77, "B2GP-PLYP-D3(BJ)": 2.99, "CCSD(T)": 2.9}, {"member": "e⁻ + PMe2(SiMe3) → PMe(SiMe3) + CH3⁻ (X = SiMe3, trimethylsilyl)", "ωB97M-V": 3.03, "PBE0-D3(BJ)": 3.04, "r²SCAN-D4": 2.89, "B2GP-PLYP-D3(BJ)": 3.01, "CCSD(T)": 2.98}, {"member": "e⁻ + PMe2(NCO) → PMe(NCO) + CH3⁻ (X = NCO, isocyanato)", "ωB97M-V": 3.02, "PBE0-D3(BJ)": 3.01, "r²SCAN-D4": 2.86, "B2GP-PLYP-D3(BJ)": 3.0, "CCSD(T)": 2.99}, {"member": "e⁻ + PMe2(NHMe) → PMe(NHMe) + CH3⁻ (X = NHMe, methylamido)", "ωB97M-V": 2.91, "PBE0-D3(BJ)": 2.91, "r²SCAN-D4": 2.77, "B2GP-PLYP-D3(BJ)": 2.88, "CCSD(T)": 2.88}, {"member": "e⁻ + PMe2(NHtBu) → PMe(NHtBu) + CH3⁻ (X = NHtBu, tert-butylamido)", "ωB97M-V": 2.93, "PBE0-D3(BJ)": 2.92, "r²SCAN-D4": 2.78, "B2GP-PLYP-D3(BJ)": 2.89, "CCSD(T)": 2.89}, {"member": "e⁻ + PMe2(NEtMe) → PMe(NEtMe) + CH3⁻ (X = NEtMe, ethylmethylamido)", "ωB97M-V": 2.94, "PBE0-D3(BJ)": 2.93, "r²SCAN-D4": 2.78, "B2GP-PLYP-D3(BJ)": 2.9, "CCSD(T)": 2.89}, {"member": "e⁻ + PMe2(NEt2) → PMe(NEt2) + CH3⁻ (X = NEt2, diethylamido)", "ωB97M-V": 2.92, "PBE0-D3(BJ)": 2.92, "r²SCAN-D4": 2.76, "B2GP-PLYP-D3(BJ)": 2.89, "CCSD(T)": 2.87}, {"member": "e⁻ + PMe2(NiPr2) → PMe(NiPr2) + CH3⁻ (X = NiPr2, diisopropylamido)", "ωB97M-V": 3.0, "PBE0-D3(BJ)": 2.99, "r²SCAN-D4": 2.84, "B2GP-PLYP-D3(BJ)": 2.96}, {"member": "e⁻ + PMe2(OiPr) → PMe(OiPr) + CH3⁻ (X = OiPr, isopropoxo)", "ωB97M-V": 3.0, "PBE0-D3(BJ)": 2.99, "r²SCAN-D4": 2.86, "B2GP-PLYP-D3(BJ)": 2.96, "CCSD(T)": 2.96}, {"member": "e⁻ + PMe2(OtBu) → PMe(OtBu) + CH3⁻ (X = OtBu, tert-butoxo)", "ωB97M-V": 3.02, "PBE0-D3(BJ)": 3.02, "r²SCAN-D4": 2.88, "B2GP-PLYP-D3(BJ)": 2.98, "CCSD(T)": 2.98}, {"member": "e⁻ + PMe2(OSiMe3) → PMe(OSiMe3) + CH3⁻ (X = OSiMe3, trimethylsiloxo)", "ωB97M-V": 3.05, "PBE0-D3(BJ)": 3.05, "r²SCAN-D4": 2.91, "B2GP-PLYP-D3(BJ)": 3.02, "CCSD(T)": 3.02}, {"member": "e⁻ + PMe2(SMe) → PMe(SMe) + CH3⁻ (X = SMe, methanethiolato)", "ωB97M-V": 2.88, "PBE0-D3(BJ)": 2.87, "r²SCAN-D4": 2.72, "B2GP-PLYP-D3(BJ)": 2.84, "CCSD(T)": 2.83}], "agreement": {"margin": 0.05, "all methods": {"on_each_member's_sign": {"agree": 16, "disagree": 0}, "on_each_pair's_order": {"agree": 70, "disagree": 0, "too_close_to_tell": 50}}, "PBE0-D3(BJ) against ωB97M-V": {"on_each_member's_sign": {"agree": 16, "disagree": 0}, "on_each_pair's_order": {"agree": 79, "disagree": 0, "too_close_to_tell": 41}, "mean_difference": -0.00562, "mean_absolute_difference_as_percent_of_the_mean_size": 0.3, "mean_absolute_difference_in_changes_between_members_as_percent_of_their_mean_size": 9.4}, "r²SCAN-D4 against ωB97M-V": {"on_each_member's_sign": {"agree": 16, "disagree": 0}, "on_each_pair's_order": {"agree": 80, "disagree": 0, "too_close_to_tell": 40}, "mean_difference": -0.152, "mean_absolute_difference_as_percent_of_the_mean_size": 5.1, "mean_absolute_difference_in_changes_between_members_as_percent_of_their_mean_size": 12.7}, "B2GP-PLYP-D3(BJ) against ωB97M-V": {"on_each_member's_sign": {"agree": 16, "disagree": 0}, "on_each_pair's_order": {"agree": 73, "disagree": 0, "too_close_to_tell": 47}, "mean_difference": -0.03, "mean_absolute_difference_as_percent_of_the_mean_size": 1.2, "mean_absolute_difference_in_changes_between_members_as_percent_of_their_mean_size": 18.6}, "CCSD(T) against ωB97M-V": {"on_each_member's_sign": {"agree": 15, "disagree": 0}, "on_each_pair's_order": {"agree": 70, "disagree": 0, "too_close_to_tell": 35}, "mean_difference": -0.0453, "mean_absolute_difference_as_percent_of_the_mean_size": 1.5, "mean_absolute_difference_in_changes_between_members_as_percent_of_their_mean_size": 13.3}}}, {"quantity": "the threshold at 0 K of dissociative ionisation, in eV", "methods_and_checks": ["A threshold is the least energy that an electron has to bring for the parts at rest, with no barrier or resonance calculated, and a negative one means that the step gives out energy. Single points in PySCF, in a triple-zeta basis with diffuse functions (quadruple zeta for CCSD(T)), on ωB97X-D3(BJ) structures, with a shared spin–orbit shift and, unless the value is vertical, zero-point energy. A member may never have been made. Each ion has the lowest form that any start reached. Other isomers weren't searched for, and may lie lower. The check that follows covers only the members that are marked as within it. On 16 measured thresholds of dissociative ionisation (of halomethanes, three hydrides and three carbonyls), ωB97M-V is off by a mean of 0.25 eV (2.1%), which passes the limit of 3% that was set beforehand, as do its trends."], "members": [{"member": "e⁻ + PHMe2 → PHMe⁺ + CH3 + 2 e⁻ (X = H)", "ωB97M-V": 11.66, "PBE0-D3(BJ)": 11.79, "r²SCAN-D4": 11.68, "B2GP-PLYP-D3(BJ)": 11.67, "CCSD(T)": 11.75}, {"member": "e⁻ + PMe3 → PMe2⁺ + CH3 + 2 e⁻ (X = Me)", "ωB97M-V": 10.92, "PBE0-D3(BJ)": 11.0, "r²SCAN-D4": 10.86, "B2GP-PLYP-D3(BJ)": 10.93, "CCSD(T)": 11.05}, {"member": "e⁻ + PMe2(iPr) → PMe(iPr)⁺ + CH3 + 2 e⁻ (X = iPr, isopropyl)", "ωB97M-V": 10.41, "PBE0-D3(BJ)": 10.36, "r²SCAN-D4": 10.24, "B2GP-PLYP-D3(BJ)": 10.43, "CCSD(T)": 10.55}, {"member": "e⁻ + PMe2(tBu) → PMe(tBu)⁺ + CH3 + 2 e⁻ (X = tBu, tert-butyl)", "ωB97M-V": 10.33, "PBE0-D3(BJ)": 10.27, "r²SCAN-D4": 10.15, "B2GP-PLYP-D3(BJ)": 10.34, "CCSD(T)": 10.48}, {"member": "e⁻ + PMe2Ph → PMePh⁺ + CH3 + 2 e⁻ (X = Ph)", "ωB97M-V": 10.11, "PBE0-D3(BJ)": 10.09, "r²SCAN-D4": 9.92, "B2GP-PLYP-D3(BJ)": 10.01, "CCSD(T)": 10.18}, {"member": "e⁻ + PMe2(SiMe3) → PMe(SiMe3)⁺ (rearranged) + CH3 + 2 e⁻ (X = SiMe3, trimethylsilyl)", "note": "PMe(SiMe3)⁺ has 1 new P–C contact at a bonding distance (1.93 Å). So this value isn't comparable with an intact ion's.", "ωB97M-V": 9.96, "PBE0-D3(BJ)": 9.92, "r²SCAN-D4": 9.79, "B2GP-PLYP-D3(BJ)": 9.97, "CCSD(T)": 10.1}, {"member": "e⁻ + PMe2(NCO) → PMe(NCO)⁺ + CH3 + 2 e⁻ (X = NCO, isocyanato)", "ωB97M-V": 10.79, "PBE0-D3(BJ)": 10.88, "r²SCAN-D4": 10.71, "B2GP-PLYP-D3(BJ)": 10.8, "CCSD(T)": 10.89}, {"member": "e⁻ + PMe2(NHMe) → PMe(NHMe)⁺ + CH3 + 2 e⁻ (X = NHMe, methylamido)", "ωB97M-V": 9.31, "PBE0-D3(BJ)": 9.35, "r²SCAN-D4": 9.16, "B2GP-PLYP-D3(BJ)": 9.22, "CCSD(T)": 9.33}, {"member": "e⁻ + PMe2(NHtBu) → PMe(NHtBu)⁺ + CH3 + 2 e⁻ (X = NHtBu, tert-butylamido)", "ωB97M-V": 9.07, "PBE0-D3(BJ)": 9.07, "r²SCAN-D4": 8.88, "B2GP-PLYP-D3(BJ)": 8.96, "CCSD(T)": 9.09}, {"member": "e⁻ + PMe2(NEtMe) → PMe(NEtMe)⁺ + CH3 + 2 e⁻ (X = NEtMe, ethylmethylamido)", "ωB97M-V": 9.04, "PBE0-D3(BJ)": 9.06, "r²SCAN-D4": 8.85, "B2GP-PLYP-D3(BJ)": 8.92, "CCSD(T)": 9.02}, {"member": "e⁻ + PMe2(NEt2) → PMe(NEt2)⁺ + CH3 + 2 e⁻ (X = NEt2, diethylamido)", "ωB97M-V": 8.95, "PBE0-D3(BJ)": 8.96, "r²SCAN-D4": 8.75, "B2GP-PLYP-D3(BJ)": 8.82, "CCSD(T)": 8.93}, {"member": "e⁻ + PMe2(NiPr2) → PMe(NiPr2)⁺ + CH3 + 2 e⁻ (X = NiPr2, diisopropylamido)", "ωB97M-V": 8.89, "PBE0-D3(BJ)": 8.89, "r²SCAN-D4": 8.67, "B2GP-PLYP-D3(BJ)": 8.74}, {"member": "e⁻ + PMe2(OiPr) → PMe(OiPr)⁺ + CH3 + 2 e⁻ (X = OiPr, isopropoxo)", "ωB97M-V": 9.85, "PBE0-D3(BJ)": 9.91, "r²SCAN-D4": 9.72, "B2GP-PLYP-D3(BJ)": 9.79, "CCSD(T)": 9.92}, {"member": "e⁻ + PMe2(OtBu) → PMe(OtBu)⁺ + CH3 + 2 e⁻ (X = OtBu, tert-butoxo)", "ωB97M-V": 9.74, "PBE0-D3(BJ)": 9.79, "r²SCAN-D4": 9.59, "B2GP-PLYP-D3(BJ)": 9.67, "CCSD(T)": 9.81}, {"member": "e⁻ + PMe2(OSiMe3) → PMe(OSiMe3)⁺ + CH3 + 2 e⁻ (X = OSiMe3, trimethylsiloxo)", "ωB97M-V": 9.8, "PBE0-D3(BJ)": 9.85, "r²SCAN-D4": 9.7, "B2GP-PLYP-D3(BJ)": 9.78, "CCSD(T)": 9.9}, {"member": "e⁻ + PMe2(SMe) → PMe(SMe)⁺ + CH3 + 2 e⁻ (X = SMe, methanethiolato)", "ωB97M-V": 9.95, "PBE0-D3(BJ)": 9.96, "r²SCAN-D4": 9.76, "B2GP-PLYP-D3(BJ)": 9.88, "CCSD(T)": 9.99}], "agreement": {"margin": 0.05, "all methods": {"on_each_member's_sign": {"agree": 16, "disagree": 0}, "on_each_pair's_order": {"agree": 114, "disagree": 0, "too_close_to_tell": 6}}, "PBE0-D3(BJ) against ωB97M-V": {"on_each_member's_sign": {"agree": 16, "disagree": 0}, "on_each_pair's_order": {"agree": 115, "disagree": 0, "too_close_to_tell": 5}, "mean_difference": 0.0231, "mean_absolute_difference_as_percent_of_the_mean_size": 0.4, "mean_absolute_difference_in_changes_between_members_as_percent_of_their_mean_size": 6.9}, "r²SCAN-D4 against ωB97M-V": {"on_each_member's_sign": {"agree": 16, "disagree": 0}, "on_each_pair's_order": {"agree": 116, "disagree": 0, "too_close_to_tell": 4}, "mean_difference": -0.147, "mean_absolute_difference_as_percent_of_the_mean_size": 1.5, "mean_absolute_difference_in_changes_between_members_as_percent_of_their_mean_size": 7.5}, "B2GP-PLYP-D3(BJ) against ωB97M-V": {"on_each_member's_sign": {"agree": 16, "disagree": 0}, "on_each_pair's_order": {"agree": 116, "disagree": 0, "too_close_to_tell": 4}, "mean_difference": -0.0531, "mean_absolute_difference_as_percent_of_the_mean_size": 0.6, "mean_absolute_difference_in_changes_between_members_as_percent_of_their_mean_size": 7.7}, "CCSD(T) against ωB97M-V": {"on_each_member's_sign": {"agree": 15, "disagree": 0}, "on_each_pair's_order": {"agree": 102, "disagree": 0, "too_close_to_tell": 3}, "mean_difference": 0.0733, "mean_absolute_difference_as_percent_of_the_mean_size": 0.8, "mean_absolute_difference_in_changes_between_members_as_percent_of_their_mean_size": 7.5}}}, {"quantity": "the threshold at 0 K of dissociative attachment, with the electron on what remains, in eV", "methods_and_checks": ["A threshold is the least energy that an electron has to bring for the parts at rest, with no barrier or resonance calculated, and a negative one means that the step gives out energy. Single points in PySCF, in a triple-zeta basis with diffuse functions (quadruple zeta for CCSD(T)), on ωB97X-D3(BJ) structures, with a shared spin–orbit shift and, unless the value is vertical, zero-point energy. A member may never have been made. Each ion has the lowest form that any start reached. Other isomers weren't searched for, and may lie lower. Thresholds of attachment aren't checked against measurements."], "members": [{"member": "e⁻ + PHMe2 → PHMe⁻ + CH3 (X = H)", "ωB97M-V": 2.25, "PBE0-D3(BJ)": 2.24, "r²SCAN-D4": 2.05, "B2GP-PLYP-D3(BJ)": 2.21, "CCSD(T)": 2.17}, {"member": "e⁻ + PMe3 → PMe2⁻ + CH3 (X = Me)", "ωB97M-V": 2.55, "PBE0-D3(BJ)": 2.55, "r²SCAN-D4": 2.36, "B2GP-PLYP-D3(BJ)": 2.5, "CCSD(T)": 2.48}, {"member": "e⁻ + PMe2(iPr) → PMe(iPr)⁻ + CH3 (X = iPr, isopropyl)", "ωB97M-V": 2.41, "PBE0-D3(BJ)": 2.4, "r²SCAN-D4": 2.2, "B2GP-PLYP-D3(BJ)": 2.36, "CCSD(T)": 2.33}, {"member": "e⁻ + PMe2(tBu) → PMe(tBu)⁻ + CH3 (X = tBu, tert-butyl)", "ωB97M-V": 2.35, "PBE0-D3(BJ)": 2.35, "r²SCAN-D4": 2.13, "B2GP-PLYP-D3(BJ)": 2.3, "CCSD(T)": 2.26}, {"member": "e⁻ + PMe2Ph → PMePh⁻ + CH3 (X = Ph)", "ωB97M-V": 1.77, "PBE0-D3(BJ)": 1.66, "r²SCAN-D4": 1.41, "B2GP-PLYP-D3(BJ)": 1.66, "CCSD(T)": 1.66}, {"member": "e⁻ + PMe2(SiMe3) → PMe(SiMe3)⁻ + CH3 (X = SiMe3, trimethylsilyl)", "ωB97M-V": 1.73, "PBE0-D3(BJ)": 1.74, "r²SCAN-D4": 1.53, "B2GP-PLYP-D3(BJ)": 1.68, "CCSD(T)": 1.62}, {"member": "e⁻ + PMe2(NCO) → PMe(NCO)⁻ + CH3 (X = NCO, isocyanato)", "ωB97M-V": 1.86, "PBE0-D3(BJ)": 1.83, "r²SCAN-D4": 1.69, "B2GP-PLYP-D3(BJ)": 1.79, "CCSD(T)": 1.77}, {"member": "e⁻ + PMe2(NHMe) → PMe(NHMe)⁻ + CH3 (X = NHMe, methylamido)", "ωB97M-V": 2.57, "PBE0-D3(BJ)": 2.55, "r²SCAN-D4": 2.37, "B2GP-PLYP-D3(BJ)": 2.51, "CCSD(T)": 2.49}, {"member": "e⁻ + PMe2(NHtBu) → PMe(NHtBu)⁻ + CH3 (X = NHtBu, tert-butylamido)", "ωB97M-V": 2.5, "PBE0-D3(BJ)": 2.48, "r²SCAN-D4": 2.28, "B2GP-PLYP-D3(BJ)": 2.45, "CCSD(T)": 2.41}, {"member": "e⁻ + PMe2(NEtMe) → PMe(NEtMe)⁻ + CH3 (X = NEtMe, ethylmethylamido)", "ωB97M-V": 2.49, "PBE0-D3(BJ)": 2.47, "r²SCAN-D4": 2.26, "B2GP-PLYP-D3(BJ)": 2.43, "CCSD(T)": 2.39}, {"member": "e⁻ + PMe2(NEt2) → PMe(NEt2)⁻ + CH3 (X = NEt2, diethylamido)", "ωB97M-V": 2.44, "PBE0-D3(BJ)": 2.41, "r²SCAN-D4": 2.2, "B2GP-PLYP-D3(BJ)": 2.38, "CCSD(T)": 2.34}, {"member": "e⁻ + PMe2(NiPr2) → PMe(NiPr2)⁻ + CH3 (X = NiPr2, diisopropylamido)", "ωB97M-V": 2.43, "PBE0-D3(BJ)": 2.39, "r²SCAN-D4": 2.19, "B2GP-PLYP-D3(BJ)": 2.37}, {"member": "e⁻ + PMe2(OiPr) → PMe(OiPr)⁻ + CH3 (X = OiPr, isopropoxo)", "ωB97M-V": 2.54, "PBE0-D3(BJ)": 2.53, "r²SCAN-D4": 2.36, "B2GP-PLYP-D3(BJ)": 2.51, "CCSD(T)": 2.47}, {"member": "e⁻ + PMe2(OtBu) → PMe(OtBu)⁻ + CH3 (X = OtBu, tert-butoxo)", "ωB97M-V": 2.55, "PBE0-D3(BJ)": 2.54, "r²SCAN-D4": 2.36, "B2GP-PLYP-D3(BJ)": 2.52, "CCSD(T)": 2.48}, {"member": "e⁻ + PMe2(OSiMe3) → PMe(OSiMe3)⁻ + CH3 (X = OSiMe3, trimethylsiloxo)", "ωB97M-V": 2.47, "PBE0-D3(BJ)": 2.49, "r²SCAN-D4": 2.31, "B2GP-PLYP-D3(BJ)": 2.45, "CCSD(T)": 2.39}, {"member": "e⁻ + PMe2(SMe) → PMe(SMe)⁻ + CH3 (X = SMe, methanethiolato)", "ωB97M-V": 1.84, "PBE0-D3(BJ)": 1.82, "r²SCAN-D4": 1.62, "B2GP-PLYP-D3(BJ)": 1.78, "CCSD(T)": 1.75}], "agreement": {"margin": 0.05, "all methods": {"on_each_member's_sign": {"agree": 16, "disagree": 0}, "on_each_pair's_order": {"agree": 94, "disagree": 0, "too_close_to_tell": 26}}, "PBE0-D3(BJ) against ωB97M-V": {"on_each_member's_sign": {"agree": 16, "disagree": 0}, "on_each_pair's_order": {"agree": 95, "disagree": 0, "too_close_to_tell": 25}, "mean_difference": -0.0188, "mean_absolute_difference_as_percent_of_the_mean_size": 1.0, "mean_absolute_difference_in_changes_between_members_as_percent_of_their_mean_size": 8.5}, "r²SCAN-D4 against ωB97M-V": {"on_each_member's_sign": {"agree": 16, "disagree": 0}, "on_each_pair's_order": {"agree": 96, "disagree": 0, "too_close_to_tell": 24}, "mean_difference": -0.214, "mean_absolute_difference_as_percent_of_the_mean_size": 9.3, "mean_absolute_difference_in_changes_between_members_as_percent_of_their_mean_size": 13.5}, "B2GP-PLYP-D3(BJ) against ωB97M-V": {"on_each_member's_sign": {"agree": 16, "disagree": 0}, "on_each_pair's_order": {"agree": 98, "disagree": 0, "too_close_to_tell": 22}, "mean_difference": -0.0531, "mean_absolute_difference_as_percent_of_the_mean_size": 2.3, "mean_absolute_difference_in_changes_between_members_as_percent_of_their_mean_size": 6.4}, "CCSD(T) against ωB97M-V": {"on_each_member's_sign": {"agree": 15, "disagree": 0}, "on_each_pair's_order": {"agree": 87, "disagree": 0, "too_close_to_tell": 18}, "mean_difference": -0.0873, "mean_absolute_difference_as_percent_of_the_mean_size": 3.8, "mean_absolute_difference_in_changes_between_members_as_percent_of_their_mean_size": 4.5}}}]}